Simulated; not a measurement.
{"formula": "Ni3PdN", "space_group": "Cmmm", "property": "electric field gradients and quadrupole couplings", "method": {"name": "r²SCAN", "program": "our DFT code", "known_error": "In our tests on 74 crystals, none a known magnet or with a U, 83 quadrupole couplings lay typically 10% from the measured ones, but small ones can be far off, and in four salts with nearly degenerate d orbitals Fe's Mössbauer splittings were mostly 1.6 to 3 times too large."}, "notes": ["The gradients are for atoms at rest. Vzz is the tensor's principal value of largest size. A coupling is the size of eQVzz/h, for the isotope's tabulated quadrupole moment Q (Stone, IAEA, INDC(NDS)-0833, 2021). A site's number counts its element's sites in the structure's order.", "The gradients are those of the magnetic state, whose order, uneven filling of the orbitals or slight distortion can give a site a gradient or an asymmetry that the structure's symmetry forbids. Where it makes a site's atoms differ, the largest is given. An NQR line leaves out the hyperfine field of that order, which would split it."], "caution": "Some of these results are doubtful; see the notes after them.", "values": {"sites": {"Ni1": {"Vzz_1e21_V_per_m2": 1.82, "asymmetry": 0.37, "isotope": "61Ni", "quadrupole_coupling_size_MHz": 7.14, "highest_NQR_line_MHz": 3.65}, "Ni2": {"Vzz_1e21_V_per_m2": -4.91, "asymmetry": 0.97, "isotope": "61Ni", "quadrupole_coupling_size_MHz": 19.2, "highest_NQR_line_MHz": 11.0}, "Ni3": {"Vzz_1e21_V_per_m2": 5.27, "asymmetry": 0.26, "isotope": "61Ni", "quadrupole_coupling_size_MHz": 20.6, "highest_NQR_line_MHz": 10.4}, "Pd": {"Vzz_1e21_V_per_m2": null}, "N": {"Vzz_1e21_V_per_m2": -1.83, "asymmetry": 0.05, "Vzz_axis": "along c (towards a neighbouring Ni)", "isotope": "14N", "quadrupole_coupling_size_MHz": 0.906, "highest_NQR_line_MHz": 0.692}}}, "structure": {"cell": {"a": 5.338, "b": 10.858, "c": 3.694}, "sites": [["Ni", "4e", 0.25, 0.25, 0], ["Ni", "4g", 0.2442, 0, 0], ["Ni", "4j", 0, 0.1251, 0.5], ["Pd", "4j", 0, 0.3744, 0.5], ["N", "4i", 0, 0.1287, 0]], "relaxed_in": "r²SCAN", "starting_structure": "a calculated one from the Alexandria database"}, "ground_state": {"method": "r²SCAN", "program": "our DFT code", "energy_above_hull_meV_per_atom": 42, "magnetic_order": "ferromagnetic"}, "notes_on_the_results": {"notes": ["In 10²¹ V/m², Vzz comes out as +1.13 (asymmetry 0.43) at Pd. That isn't given as a value, since it's what is left of large parts that cancel, on which our codes have disagreed.", "By Löwdin's projections, N's p orbital along the axis of Vzz holds 1.48 electrons, and the two across it 1.42 each on average. These counts move charge from anions to cations, so they compare only between sites with like neighbours, and to about 0.03 electron. In our tests an imbalance of under 0.2 electron followed the gradient poorly.", "The gradient at Ni1, Ni2 and Ni3 is less sure than the known error says. In our repeats of gradients over 0.3 × 10²¹ V/m² that passed our other checks, our DFT code's and VASP's sizes differed by over a quarter at 17 of 48 sites of Ni and 12 of 44 of Ir, against 4% of all others.", "At Ni1, Ni2 and Ni3, a coarser mesh of k-points may change the gradient by up to a quarter, or by 0.04 × 10²¹ V/m² where it is small.", "Where the asymmetry is near 1, Vzz's sign and axis say little.", "The remaining notes are on the crystal's structure and ground state.", "The crystal lies 42 meV per atom above another structure of this formula, one built by analogy with a form of Fe₃PdN, in space group Pm-3m.", "DFT often gives a metal weak moments that the real one lacks, so this one's may not be real."]}, "run_times": {"this_property": ["Our DFT code, r²SCAN single point with electric field gradients, 2 runs (10 atoms, spin-polarised): 2.9 min (1,800 k-points) and 4.2 min (3,744 k-points) on 16 vCPUs (Intel Xeon).", "Our DFT code, r²SCAN single point (10 atoms, 960 k-points, spin-polarised): 65 s on 16 vCPUs (Intel Xeon).", "Together these used 2.2 vCPU-hours."]}}